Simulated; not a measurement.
{"formula": "Mg2Ag5In", "space_group": "Pbam", "property": "electric field gradients and quadrupole couplings", "method": {"name": "r²SCAN", "program": "dft", "known_error": "In our tests on 74 crystals, 83 quadrupole couplings of various elements lay typically 10% from the measured ones, and within 25% four times in five, though small ones can be far off."}, "notes": ["The gradients are for atoms at rest. Vzz is the tensor's principal value of largest size. A coupling is the size of eQVzz/h, for the isotope's tabulated quadrupole moment Q (Stone, IAEA, INDC(NDS)-0833, 2021). A site's number counts its element's sites in the structure's order.", "Spin–orbit coupling is left out, which can move the gradients at and beside In. In our tests it moved some heavy elements' by next to nothing, and Bi's in Bi₂Se₃ by over half."], "caution": "Some of these results are doubtful; see the notes after them.", "structure": {"cell": {"a": 5.799, "b": 11.596, "c": 4.322}, "sites": [["Mg", "4g", 0.2132, 0.1316, 0], ["Ag", "2b", 0, 0, 0.5], ["Ag", "4g", 0.2257, 0.3768, 0], ["Ag", "4h", 0.0388, 0.7501, 0.5], ["In", "2d", 0, 0.5, 0.5]], "relaxed_in": "r²SCAN", "starting_structure": "a calculated one from the Alexandria database"}, "values": {"sites": {"Mg": {"Vzz_1e21_V_per_m2": -0.19, "asymmetry": 0.19, "isotope": "25Mg", "quadrupole_coupling_size_MHz": 0.896, "highest_NQR_line_MHz": 0.267}, "Ag1": {"Vzz_1e21_V_per_m2": 2.38, "asymmetry": 0.68}, "Ag2": {"Vzz_1e21_V_per_m2": -2.03, "asymmetry": 0.91}, "Ag3": {"Vzz_1e21_V_per_m2": null}, "In": {"Vzz_1e21_V_per_m2": 2.86, "asymmetry": 0.08, "Vzz_axis": "at 48° to its shortest bond (to Ag)", "isotope": "115In", "quadrupole_coupling_size_MHz": 53.3, "highest_NQR_line_MHz": 8.88}}}, "ground_state": {"method": "r²SCAN", "program": "dft", "energy_above_hull_meV_per_atom": 12, "magnetic_order": "none"}, "notes_on_the_results": {"notes": ["In 10²¹ V/m², Vzz comes out as +1.3 (asymmetry 0.47) at Ag3. That isn't given as a value, since it changes much with the k-points.", "Among the atoms of In, Vzz lies along 2 different directions.", "By Löwdin's projections, In's p orbital along the axis of Vzz holds 0.97 electrons, and the two across it 1.09 each on average. These counts move charge from anions to cations, so they compare only between sites with like neighbours, and to about 0.03 electron. In our tests an imbalance of under 0.2 electron followed the gradient poorly.", "At Mg, Ag1 and Ag2, a coarser mesh of k-points may change the gradient by up to a quarter, or by 0.04 × 10²¹ V/m² where it is small.", "Where the asymmetry is near 1, Vzz's sign and axis say little."]}, "run_times": {"this_property": ["r²SCAN single point with electric field gradients, 2 runs (16 atoms): 12 s (288 k-points) and 24 s (640 k-points) on 16 vCPUs (AMD EPYC).", "r²SCAN single point (16 atoms, 288 k-points): 19 s on 16 vCPUs (AMD EPYC).", "Together these used 15 vCPU-minutes."]}}